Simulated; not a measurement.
{"formula": "V2AuN", "space_group": "R-3m", "property": "magnetic ground state among collinear orders", "method": {"name": "r²SCAN", "program": "dft", "known_error": "On metals of V to Ni other than oxides and halides in our tests, it told rightly whether a magnet has a net moment or is an antiferromagnet in 82 of 96, made strong magnets' net moments 14% too large on average, and gave moments to 13 of 22 that have no magnetic order. Its competing phases and elements may have used any of our builds. Put on one zero, their energies agreed within 0.13 meV per atom in nine of ten, but about one magnetic run in fifty ended in another state."}, "notes": ["The moments are spins alone, and a site's is that within a sphere whose radius is about 0.4 of its atom's shortest bond.", "The values with spin–orbit coupling rest on a further run, with no atom moved and the spins started along c. All the others leave it out.", "Plain r²SCAN's moments in the antiferromagnetic metals that we tested were about right where the measured ones are large, but 1 to 2 μB too high where those are about 2 μB or less. Plain r²SCAN also gives moments, small or large, to many metals that have no magnetic order."], "caution": "Some of these results are doubtful; see the notes after them.", "structure": {"cell": {"a": 2.951, "c": 19.642}, "sites": [["V", "6c", 0, 0, 0.2192], ["Au", "3a", 0, 0, 0], ["N", "3b", 0, 0, 0.5]], "relaxed_in": "r²SCAN", "starting_structure": "a calculated one from the Alexandria database"}, "values": {"magnetic_order": "antiferromagnetic", "kind_of_order_is_decided_in_this_method": true, "net_moment_μB_per_formula_unit": 0.0, "site_moments_μB": {"V": [0.76, -0.76], "Au": [0.07, -0.07]}, "with_spin_orbit": {"sizes_of_spin_moments_μB": {"V": 0.79}}, "without_it_on_the_same_k_points": {"sizes_of_spin_moments_μB": {"V": 0.79}}, "list_of_orders": [{"order": "the ground state's order (spins opposed in all of the V–V pairs at 2.64 Å, all at 3.96 Å and none at 4.79 Å)", "energy_meV_per_magnetic_atom": -17.2}, {"order": "spins opposed in all of the V–V pairs at 2.64 Å, all at 3.96 Å and all at 4.79 Å (0.5 μB on V)", "energy_meV_per_magnetic_atom": -4.2}, {"order": "no moments", "energy_meV_per_magnetic_atom": 0}]}, "ground_state": {"method": "r²SCAN", "program": "dft", "energy_above_hull_meV_per_atom": 72}, "notes_on_the_results": {"notes": ["By their coarse meshes of k-points, the list's energies can be several meV off.", "Spins are opposed in all of the V–V pairs at 2.68 Å and in none at 2.95 Å. The spins form (001) layers 2.1 to 4.5 Å apart, two up and two down. The pairs that N bridges at over 140° are V–N–V at 3.98 Å (180°), all opposed.", "This is the lowest state found from ten collinear starts. The list's distances and energies, per V, are from rougher runs with fewer k-points, on the structure relaxed from parallel spins. With the two compared states relaxed and with the full k-points, this state lies 21 meV per V below the state without moments."]}}